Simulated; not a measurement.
{"formula": "Nb3RuIr2", "space_group": "Cmmm", "property": "Bader charges", "method": {"name": "r²SCAN, with Bader's analysis of the density", "program": "our DFT code", "known_error": "In our tests on over 100 crystals, our DFT code's and VASP's mean charges of an element differed by 0.01 e in the median, and by about 0.3 e at most, in perchlorates, where our DFT code's match a calculation with all the electrons."}, "notes": ["Sites are numbered by element in the order of the structure's list, and are given only where an element's atoms differ by 0.05 e or more.", "A Bader charge is not an oxidation state: in a salt it's usually smaller, and in an alloy it also counts how the atoms share the space.", "Our own script averages the atoms' charges, and gives any maximum of the density on a bond between two like atoms of a non-metal or metalloid to those atoms.", "Electrons between the atoms, as in an electride, count as an atom's unless the density has a maximum there.", "The values leave out spin–orbit coupling."], "structure": {"cell": {"a": 4.103, "b": 12.307, "c": 3.763}, "sites": [["Nb", "2a", 0, 0, 0], ["Nb", "4i", 0, 0.3342, 0], ["Ru", "2c", 0.5, 0, 0.5], ["Ir", "4j", 0, 0.1681, 0.5]], "relaxed_in": "r²SCAN", "starting_structure": "a calculated one from the Alexandria database"}, "values": {"mean_charges_e": {"Nb": 1.19, "Ru": -0.81, "Ir": -1.38}, "charges_of_unlike_sites_e": {"Nb1": 1.15, "Nb2": 1.21}, "mean_basin_volumes_Å3": {"Nb": 12.9, "Ru": 17.2, "Ir": 19.6}}, "ground_state": {"method": "r²SCAN", "program": "our DFT code", "energy_above_hull_meV_per_atom": 66, "magnetic_order": "none"}, "run_times": {"this_property": ["Our DFT code, r²SCAN single point with Bader charges (6 atoms, 864 k-points): 21 s on 4 vCPUs (AMD EPYC)."]}}